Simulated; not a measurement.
{"formula": "Ca8Sb4H2O", "space_group": "I4/mmm", "property": "spin–orbit splittings at the band edges", "method": {"name": "r²SCAN with spin–orbit coupling", "program": "dft", "known_error": "In our tests on 11 semiconductors with no atom heavier than tellurium, r²SCAN's split-off energies were typically 5% under the measured ones (in Carrier and Wei, arXiv:cond-mat/0403409), while its gaps are usually too narrow, and its spin splittings have had only one test against measurement (Sakano et al., arXiv:1205.3005)."}, "notes": ["The bands, and so the gap, were made self-consistent with spin–orbit coupling, with no atom moved.", "The crystal has an inversion, which with time reversal keeps every level twofold, so no band's spins are split.", "Coordinates of k are in the reciprocal axes of the conventional cell.", "The remaining notes are on the crystal's structure and ground state.", "With spin–orbit coupling a gap in r²SCAN is usually too narrow, so it needn't be nearer the real one than the gap without."], "caution": "The crystal's structure or ground state is in some doubt; see the notes after the results.", "values": {"r²SCAN_gap_without_the_coupling_eV": 1.14, "r²SCAN_gap_with_the_coupling_eV": 1.03, "valence_top_at": "zone-boundary point k = (0, 0, 1)", "conduction_bottom_at": "zone-boundary point k = (0.5, 0.5, 0)", "valence_spin_splitting_meV": 0, "valence_spin_splitting_coefficient_α_eV_Å": 0, "conduction_spin_splitting_meV": 0, "conduction_spin_splitting_coefficient_α_eV_Å": 0}, "structure": {"cell": {"a": 4.64, "c": 33.672}, "sites": [["Ca", "4c", 0, 0.5, 0], ["Ca", "4d", 0, 0.5, 0.25], ["Ca", "4e", 0, 0, 0.0818], ["Ca", "4e", 0, 0, 0.339], ["Sb", "4e", 0, 0, 0.1785], ["Sb", "4e", 0, 0, 0.4325], ["O", "2a", 0, 0, 0], ["H", "4e", 0, 0, 0.2716]], "relaxed_in": "r²SCAN", "starting_structure": "a calculated one, made by putting other elements into a structure from the Materials Project or the Crystallography Open Database and relaxing it with the learned potential PET-OMat"}, "ground_state": {"method": "r²SCAN", "program": "dft", "energy_above_hull_meV_per_atom": 14, "magnetic_order": "none"}, "notes_on_the_results": {"notes": ["Without the coupling, the valence edge at the zone-boundary point k = (0, 0, 1) has three levels within 190 meV. With it, the second pair of levels there lies 136 meV lower than the first, and the third 334 meV lower. The closest fit to one threefold level has a split-off energy of 229 meV. That doesn't count as a value, since without the coupling another level lies only 196 meV beyond them, and may be among those pairs.", "Without the coupling, the conduction edge isn't a threefold level that lies clear of the other bands, so it gets no split-off energy.", "The remaining notes are on the crystal's structure and ground state.", "Without spin–orbit coupling, a narrow gap in r²SCAN of a compound of Sb, Te, Hg or Tl can be too wide as well as too narrow."]}, "run_times": {"this_property": ["r²SCAN+SOC single point with band energies (15 atoms, 25 k-points, with a search for the band edges over many further k-points): 20 s on 16 vCPUs (Intel Xeon)."]}}